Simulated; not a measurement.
{"step": "AlH(N(CH3)3)* → Al(N(CH3)3)* + H*", "face": "NiAl(100)", "about": "Part of a network of reactions for the thermal atomic layer deposition of NiAl on itself. The slab was cut from the crystal at rev-vdW-DF2's lattice (a = 2.881 Å), and is 8.6 Å thick, with its lowest 57% of atoms held and Al outermost. In rev-vdW-DF2 its surface energy is 26% above that of the lowest face that was tried, (110), at chemical potentials midway between those of the film's equilibria with its two neighbouring solids. In rev-vdW-DF2's tests of this slab with Cl, CO and an adatom, a finer k-mesh than the energies' moved an energy of adsorption by up to 0.02 eV (1.4%), a wider cell (where the site was the same) by 0.007 eV (0.4%), and more held layers by 0.03 eV (1.9%), where the percentages are of those energies' mean size.", "method": "Plane-wave PAW DFT in our DFT code. rev-vdW-DF2 made the structures and vibrations, from starts that learned potentials proposed, and r²SCAN+rVV10, optB88-vdW and RPBE are single points on those structures. optB88-vdW is close kin to rev-vdW-DF2, so their agreement shows little, and RPBE has no dispersion, so it binds large fragments too weakly. A star marks what is adsorbed. Each fragment is alone in its cell on a clean face, where a film that grows is crowded and rough. Energies are electronic, with no zero-point energy unless they say so. The slab is Al48Ni36, with its lowest 48 atoms held, in a cell of 1.00 nm² by 27.5 Å, with a dipole correction. Its k-mesh is 2×2 shifted for structures and 3×3 shifted for energies, which are extrapolated from a Gaussian smearing of 0.2 eV. Each energy had a search for lower electronic states. rev-vdW-DF2's also tested for a magnet, and the other methods have spin only where it found one. Wavenumbers are with the slab held still, so by the reduced mass the stretch of a bond to one of its atoms is too low, by up to about half where that atom is much the lighter. Reactants and products are each at their lowest found, and apart, from runs that aren't among those timed here. Atoms count as bonded within 1.22 times the sum of their covalent radii plus 0.1 Å, and hollows of different stacking aren't told apart.", "search": "The learned potential PET-MAD began 18 scans and 40 guesses with the bonds half made, and refined the lowest, which it also tried at 24 other places. Another learned potential climbed from 32 copies of the lowest tops. DFT tried 2 of the lowest paths, and a lower one may exist. Moves between sites and conformers are taken to be faster than the step. One calculator jumped between all these structures, which is the likely cause of any warning on its trajectory's energy.", "known_errors": ["Against 15 barriers of small molecules on Ru, Rh, Ir and NiAl, derived from measurements (three are those of functionals that match molecular beams, one of them RPBE), the mean absolute error was 0.41 eV (46% of the mean size) in rev-vdW-DF2, 0.50 (55%) in r²SCAN+rVV10, 0.35 (39%) in optB88-vdW and 0.16 (18%) in RPBE. On average rev-vdW-DF2 put the 7 from the gas 0.56 eV (77%) too low, the 5 splittings on the surface 0.29 eV (31%) too low and the 3 recombinations 0.28 eV (22%) too high. In rev-vdW-DF2, 29 differences between them of over 0.2 eV (0.87 on average) were 58% off, and 86% had the right sign. So rev-vdW-DF2 missed our pass mark (0.2 eV and 25%, with differences under 50% off and 85% right in sign). RPBE met it. Trends between faces are barely tested. No measured case had a halogen, a precursor or a large ligand, or was on Mo or a silicide.", "In all 26 whole reactions that were checked against tabulated enthalpies (of metal halides, carbonyls and RuO₄), all four methods put the way from the gaseous precursor to the film too far uphill, by a mean 1.6 to 1.9 eV a molecule (47% to 57% of the mean size). Their spread doesn't show this error, and how it's shared among the steps is unknown.", "A random 162 steps were searched again on PET-MAD alone, about three times as hard and from another seed. In rev-vdW-DF2 its top was over 0.1 eV lower (about 14% of a typical barrier) in 24, and that much higher in 11. Only 10 of the lower ones were converged saddles that lead to the products, and those were at most 0.5 eV lower.", "As a test of the program alone, VASP made r²SCAN+rVV10 single points on the same structures for 1099 steps of smaller fragments without spin. Its barriers differed from our DFT code's by a mean 0.004 eV (0.6% of their mean size), and by at most 0.03."], "outcome": "The top is a saddle that was converged on DFT's forces, with a negative curvature along its mode. DFT relaxations from its two sides gave the structures before and after it. Those could stop at 0.05 eV/Å, so either may be a shelf and no true minimum.", "top_above_the_reactants_eV": {"rev-vdW-DF2": 0.3, "r²SCAN+rVV10": 0.39, "optB88-vdW": 0.29, "RPBE": 0.29, "range": "0.10 eV, 31% of their mean size (0.10 eV without RPBE)"}, "reaction_energy_eV": {"rev-vdW-DF2": -0.36, "r²SCAN+rVV10": -0.34, "optB88-vdW": -0.4, "RPBE": -0.45, "range": "0.11 eV, 28% of their mean size (0.06 eV without RPBE)", "signs": "agree"}, "rates": {"about": "By transition-state theory, at kT/h over the highest in free energy of the top and the two sides, with no tunnelling, diffusion or count of equivalent paths. Where two fragments meet, a constant is per site, and is to be multiplied by both coverages. The adsorbate's atoms vibrate harmonically on a rigid slab, with imaginary modes and those under 50 cm⁻¹ raised to that, which understates the entropy of what is loosely bound.", "°C": [200, 300, 400], "forward": {"rev-vdW-DF2_zero_point_change_to_the_top_eV": -0.06, "rev-vdW-DF2_prefactor_over_the_top_at_300_°C_per_s": "9.3e+12", "log10_rate_constant_per_s": {"rev-vdW-DF2": [10.3, 10.9, 11.2], "r²SCAN+rVV10": [9.3, 10.0, 10.5], "optB88-vdW": [10.4, 10.9, 11.3], "RPBE": [10.4, 10.9, 11.3], "range": [1.1, 0.9, 0.8], "range_without_RPBE": [1.1, 0.9, 0.8]}}, "backward": {"rev-vdW-DF2_zero_point_change_to_the_top_eV": -0.04, "rev-vdW-DF2_prefactor_over_the_top_at_300_°C_per_s": "7.1e+12", "log10_rate_constant_per_s": {"rev-vdW-DF2": [6.2, 7.4, 8.2], "r²SCAN+rVV10": [5.4, 6.7, 7.7], "optB88-vdW": [5.9, 7.1, 8.0], "RPBE": [5.3, 6.7, 7.6], "range": [0.9, 0.7, 0.6], "range_without_RPBE": [0.8, 0.7, 0.5]}}}, "in_rev-vdW-DF2": {"apart": {"AlH(N(CH3)3)*": "Al to 4 Al; H to 1 Al", "Al(N(CH3)3)*": "Al to 4 Al", "H*": "H to 1 Al"}, "along_the_path": {"before": {"eV_against_the_top_on_the_structures_mesh": -0.32, "parting_Al1–H15_Å": 1.79, "bonded": "Al to 4 Al; H to 1 Al"}, "top": {"eV_against_the_top_on_the_structures_mesh": 0.0, "parting_Al1–H15_Å": 2.83, "bonded": "Al to 4 Al; H to 1 Al"}, "after": {"eV_against_the_top_on_the_structures_mesh": -0.64, "parting_Al1–H15_Å": 4.45, "bonded": "Al to 4 Al; H to 1 Al"}}, "at_the_top": {"bonds_to_the_slab_Å": {"Al1–Al(s)": [2.58, 2.59, 2.59, 2.7], "H15–Al(s)": [1.68]}, "own_bonds_Å": {"Al1–N6": 2.07, "C2–N6": 1.48, "N6–C7": 1.49, "N6–C11": 1.49}, "bader_charge_e": "not given, as its basins were doubtful", "work_function_eV": {"clean": 4.22, "with_it": 2.72}, "largest_move_of_a_slab_atom_Å": 0.16, "wavenumbers_cm-1": "422i 41 49 57 121 149 165 238 247 256 284 288 351 409 410 480 494 793 980 985 1036 1080 1080 1211 1229 1230 1388 1389 1420 1428 1430 1431 1446 1452 1460 1474 2916 2919 2924 3005 3006 3009 3035 3036 3038", "structure_Å": "Al1 0.00 0.00 1.68; C2 -0.80 -0.32 4.45; H3 -0.61 -0.27 5.54; H4 -1.05 -1.35 4.16; H5 -1.63 0.34 4.19; N6 0.42 0.11 3.71; C7 0.77 1.51 4.06; H8 1.65 1.81 3.49; H9 0.98 1.58 5.15; H10 -0.07 2.17 3.80; C11 1.55 -0.79 4.03; H12 1.29 -1.82 3.74; H13 2.43 -0.47 3.45; H14 1.77 -0.75 5.11; H15 2.63 1.03 1.51; Al(s) -1.94 -0.42 0.04; Al(s) 0.52 -1.98 0.09; Al(s) -0.30 1.99 0.05; Al(s) 2.10 0.41 0.04"}}, "run_times": ["a search for a fragment's poses with the learned potential PET-MAD (99 atoms): 640 s on 16 vCPUs (AMD EPYC).", "a search for a step's saddles with the learned potential PET-MAD (99 atoms): 1,109 s on 16 vCPUs (AMD EPYC).", "rev-vdW-DF2 search for a saddle and its ends in our DFT code, with the learned potential PET-MAD choosing the steps, 2 runs (99 atoms): 374 to 722 s each on 16 vCPUs (AMD EPYC, Intel Xeon).", "rev-vdW-DF2 relaxation of a slab in our DFT code (84 atoms): 53 s on 16 vCPUs (Intel Xeon).", "rev-vdW-DF2 single point on a slab in our DFT code, with a search for lower electronic states, 3 runs (84 to 99 atoms): 37 to 294 s each on 16 vCPUs (AMD EPYC, Intel Xeon).", "r²SCAN+rVV10 single point on a slab in our DFT code, with a search for lower electronic states, 2 runs (84 to 99 atoms): 130 to 171 s each on 16 vCPUs (AMD EPYC).", "optB88-vdW single point on a slab in our DFT code, with a search for lower electronic states, 2 runs (84 to 99 atoms): 73 to 86 s each on 16 vCPUs (Intel Xeon).", "RPBE single point on a slab in our DFT code, with a search for lower electronic states, 2 runs (84 to 99 atoms): 44 to 93 s each on 16 vCPUs (Intel Xeon).", "searches for saddles and their ends with a learned potential, and not DFT (99 atoms): 19 s on one shared H100.", "rev-vdW-DF2 force constants of an adsorbate by finite differences in our DFT code, 3 runs (99 atoms): 410 to 801 s each on 16 vCPUs (AMD EPYC, Intel Xeon)."]}